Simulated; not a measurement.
{"step": "TaI5* + Si* → TaI4* + SiI*", "covered_by": "Si*, 18 in the cell, or 11.8 a nm²", "face": "TaSi₂(10-12)", "about": "Part of a network of reactions for the thermal atomic layer deposition of TaSi2 on itself. The slab was cut from the crystal at rev-vdW-DF2's lattice (a = 4.800, c = 6.586 Å), and is 7.6 Å thick, with its lowest 52% of atoms held and Si outermost. In rev-vdW-DF2 it had the lowest surface energy of 24 endings of 6 low-index faces that aren't polar, each in its smallest cell, at chemical potentials midway between those of the film's equilibria with its two neighbouring solids. In rev-vdW-DF2's tests of this slab with Cl, CO and an adatom, a finer k-mesh than the energies' moved an energy of adsorption by up to 0.009 eV (0.6%), a wider cell (where the site was the same) by 0.01 eV (0.7%), and more held layers by 0.06 eV (3.8%), where the percentages are of those energies' mean size.", "method": "Plane-wave PAW DFT in our DFT code. rev-vdW-DF2 made the structures and vibrations, from starts that learned potentials proposed, and r²SCAN+rVV10, optB88-vdW and RPBE are single points on those structures. optB88-vdW is close kin to rev-vdW-DF2, so their agreement shows little. RPBE has no dispersion, so it binds large fragments too weakly, to the slab and to each other. A star marks what is adsorbed. Energies are electronic, with no zero-point energy unless they say so. PET-MAD ran with D3 dispersion. The slab is Ta27Si60, with its lowest 45 atoms held, in a cell of 1.53 nm² by 27.5 Å, with a dipole correction. Its k-mesh is 2×2 shifted for structures and 3×3 shifted for energies, which are extrapolated from a Gaussian smearing of 0.2 eV. Each energy had a search for lower electronic states. rev-vdW-DF2's also tested for a magnet, and the other methods have spin only where it found one. In a bond or a structure the slab's atoms are marked (s) and the layer's (l), and z is from the slab's highest atom under the layer alone. Atoms count as bonded within 1.22 times the sum of their covalent radii plus 0.1 Å, and hollows of different stacking aren't told apart. Wavenumbers are with the slab held still, so by the reduced mass the stretch of a bond to one of its atoms is too low, by up to about half where that atom is much the lighter. The layer is held still too, so the stretch of a heavy atom's bond to one of its light atoms can be several times too low. The layer serves as the surface. Its atoms stay near their places in the lowest arrangement found in which all touch the slab, and none of the slab's moves by over about 1.8 Å. Each energy is taken against that layer alone. Whatever the equation names is added to the whole layer. Whether such a layer would form, or last at a process's temperature, isn't tested here. Each reactant and product is at its lowest found, in a cell of its own with the whole layer.", "the_layer_alone_in_rev-vdW-DF2": {"copies_by_their_bonds": {"Si to 1 Si and 1 Ta": 5, "Si to 3 Si and 1 Ta": 4, "Si to 2 Si and 2 Ta": 4, "Si to 1 Si": 2, "Si to 4 Si and 2 Ta": 1, "Si to 1 Si and 2 Ta": 1, "no bond to the slab": 1}, "contacts_of_bonding_length_between_copies": {"Si–Si": 20}, "it_rebuilds_the_face": "It moves atoms of the slab by up to about 1.6 Å."}, "search": "The learned potential PET-MAD began 18 scans and 40 guesses with the bonds half made, and refined the lowest. DFT tried 2 of its lowest paths, and a lower one may exist. Moves between sites are taken to be faster than the step.", "known_errors": ["Against 15 barriers of small molecules on Ru, Rh, Ir and NiAl, derived from measurements (three are those of functionals that match molecular beams, one of them RPBE), the mean absolute error was 0.41 eV (46% of the mean size) in rev-vdW-DF2, 0.50 (55%) in r²SCAN+rVV10, 0.35 (39%) in optB88-vdW and 0.16 (18%) in RPBE. On average rev-vdW-DF2 put the 7 from the gas 0.56 eV (77%) too low, the 5 splittings on the surface 0.29 eV (31%) too low and the 3 recombinations 0.28 eV (22%) too high. In rev-vdW-DF2, 29 differences between them of over 0.2 eV (0.87 on average) were 58% off, and 86% had the right sign. So rev-vdW-DF2 missed our pass mark (0.2 eV and 25%, with differences under 50% off and 85% right in sign). RPBE met it. Trends between faces are barely tested. No measured case had a halogen, a precursor or a large ligand, or was on Mo or a silicide.", "In all 26 whole reactions that were checked against tabulated enthalpies (of metal halides, carbonyls and RuO₄), all four methods put the way from the gaseous precursor to the film too far uphill, by a mean 1.6 to 1.9 eV a molecule (47% to 57% of the mean size). Their spread doesn't show this error, and how it's shared among the steps is unknown.", "That check is of clean faces. Among spectators only two values were checked, water's binding among O on Ru and CO's barrier to burning among O on Rh (with 0.44 of a layer, against the measured 0.5), and the mean absolute error was 0.18 eV (20% of the mean size) in rev-vdW-DF2, 0.33 (37%) in r²SCAN+rVV10, 0.18 (21%) in optB88-vdW and 0.27 (30%) in RPBE. These are too few for a pass.", "A lower arrangement may exist. A fragment that is no step's reactant has seldom had such a start.", "Of 161 random states and tops on covered faces, a search twice as long from another seed found one lower by over 0.1 eV for 29 (18%), by 1.12 eV at most, and only a higher one for 25. It found one for 1 of the 2 that had none.", "In 14 random cases with no spin in the narrower cells, VASP's r²SCAN+rVV10 gave the saddles' heights over their two ends within 0.008 eV of this program's on average (1.0% of their mean size), and 0.04 eV at worst."], "outcome": "The top is a saddle that was converged on DFT's forces, with a negative curvature along its mode. DFT relaxations from its two sides gave the structures before and after it. Those could stop at 0.05 eV/Å, so either may be a shelf and no true minimum.", "top_above_the_reactants_eV": {"covered": {"rev-vdW-DF2": 0.87, "r²SCAN+rVV10": 1.08, "optB88-vdW": 0.84, "RPBE": 0.69, "range": "0.39 eV, 45% of their mean size (0.24 eV without RPBE)"}, "clean": {"r²SCAN+rVV10": 0.94, "optB88-vdW": 0.92, "RPBE": 0.9}}, "rise_of_the_top_from_the_clean_face_eV": {"r²SCAN+rVV10": 0.69, "optB88-vdW": 0.57, "RPBE": 0.8, "signs": "agree"}, "rates": {"about": "By transition-state theory, at kT/h over the highest in free energy of the top and the two sides, with no tunnelling, diffusion or count of equivalent paths. Where two fragments meet, a constant is per site, and is to be multiplied by both coverages. The adsorbate's atoms vibrate harmonically on a rigid slab, with imaginary modes and those under 50 cm⁻¹ raised to that, which understates the entropy of what is loosely bound. They leave out the layer's own vibrations and the entropy of its arrangements. The products apart have no energy here, so no rise to them is counted.", "°C": [200, 300, 400], "forward": {"rev-vdW-DF2_zero_point_change_to_the_top_eV": -0.01, "rev-vdW-DF2_prefactor_over_the_top_at_300_°C_per_s": "3.4e+12", "log10_rate_constant_per_s": {"rev-vdW-DF2": [3.4, 5.0, 6.1], "r²SCAN+rVV10": [1.2, 3.2, 4.6], "optB88-vdW": [3.7, 5.2, 6.3], "RPBE": [5.3, 6.6, 7.5], "range": [4.1, 3.4, 2.9], "range_without_RPBE": [2.5, 2.0, 1.7]}}}, "in_rev-vdW-DF2": {"apart": {"TaI5*": "Ta to 2 Si; I to 1 Si (×3)", "Si*": "Si to 4 Si"}, "along_the_path": {"before": {"eV_against_the_top_on_the_structures_mesh": -0.07, "parting_Ta1–I3_Å": 2.82, "forming_I3–Si7_Å": 3.49, "bonded": "Ta to 2 Si; I to 1 Si (×2); Si to 4 Si"}, "top": {"eV_against_the_top_on_the_structures_mesh": 0.0, "parting_Ta1–I3_Å": 3.15, "forming_I3–Si7_Å": 2.83, "bonded": "Ta to 2 Si; I to 1 Si (×2); Si to 4 Si"}, "after": {"eV_against_the_top_on_the_structures_mesh": -0.21, "parting_Ta1–I3_Å": 5.14, "forming_I3–Si7_Å": 2.49, "bonded": "Ta to 2 Si; I to 1 Si; Si to 4 Si"}}, "at_the_top": {"bonds_to_the_slab_Å": {"Ta1–Si(l)": [2.63, 2.72], "I5–Si(l)": [2.74], "I6–Si(l)": [3.12], "Si7–Si(l)": [2.34, 2.42, 2.45], "Si7–Si(s)": [2.77]}, "own_bonds_Å": {"Ta1–I2": 2.71, "Ta1–I3": 3.15, "Ta1–I4": 2.74, "Ta1–I5": 2.92, "Ta1–I6": 2.75, "I3–Si7": 2.83}, "bader_charge_e": -0.1, "bader_charges_e": {"Ta1": 1.45, "I2": -0.36, "I3": -0.33, "I4": -0.41, "I5": -0.31, "I6": -0.36, "Si7": 0.22}, "work_function_eV": {"the_layer_alone": 4.92, "with_it": 4.97}, "wavenumbers_cm-1": "18i 17 29 34 44 49 55 58 68 71 76 85 90 98 120 136 170 176 222 285 289", "structure_Å": "Ta1 0.00 0.00 3.09; I2 1.99 1.75 2.52; I3 2.31 -2.12 3.43; I4 0.40 -0.01 5.81; I5 -2.44 1.37 3.91; I6 -1.61 -2.23 2.90; Si7 3.46 -3.56 1.28; Si(l) 0.42 -0.71 0.60; Si(l) -1.14 1.17 0.92; Si(l) -3.48 1.21 1.38; Si(l) -1.20 -2.27 -0.19; Si(s) 4.05 -3.92 -1.40; Si(l) 2.39 -2.11 -0.21; Si(l) 2.24 -5.41 0.32; Si(l) 5.74 -3.57 0.37"}}, "notes": ["The equation's Si* is a further atom on the whole layer, which is often bound more weakly than the layer's own, and its coverage isn't the layer's. Handing the same piece to the layer's own atoms is another step, the plain splitting."], "doubts": ["Some of these results are doubtful; see the notes after them."], "notes_on_the_results": {"doubts": ["In rev-vdW-DF2 3 of 5 starts of TaI5* didn't stay as they were. The lowest of those became TaI4* + I*, 0.31 eV below the given state, which may be short-lived.", "In rev-vdW-DF2 1 of 5 starts of TaI5* on the clean face didn't stay as they were. The lowest of those became TaI4* + I*, 0.22 eV above the given state, which may be short-lived.", "Si* moves an atom of the slab or the layer by 1.28 Å, so it doesn't simply lie on the face as that was cut.", "The top moves an atom of the slab or the layer by 0.97 Å, so it doesn't simply lie on the face as that was cut."]}, "run_times": ["a search for a fragment's layers with the learned potential PET-MAD (120 atoms): 3,167 s on 16 vCPUs (AMD EPYC).", "anneals by molecular dynamics, and relaxations with a learned potential, and not DFT (105 atoms): 94 s on one shared H100.", "relaxations with a learned potential, and not DFT (105 atoms): 2 s on one shared H100.", "rev-vdW-DF2 relaxation of a slab in our DFT code, 5 runs (105 atoms): 73 to 184 s each on 16 vCPUs (AMD EPYC).", "rev-vdW-DF2 single point on a slab in our DFT code, with a search for lower electronic states, 4 runs (105 to 112 atoms): 32 to 484 s each on 16 vCPUs (AMD EPYC, Intel Xeon).", "a search for a fragment's poses with the learned potential PET-MAD (111 atoms): 1,455 s on 16 vCPUs (Intel Xeon).", "a search for a step's saddles with the learned potential PET-MAD (112 atoms): 1,311 s on 16 vCPUs (Intel Xeon).", "rev-vdW-DF2 search for a saddle and its ends in our DFT code, with the learned potential PET-MAD choosing the steps (112 atoms): 1,415 s on 16 vCPUs (Intel Xeon).", "r²SCAN+rVV10 single point on a slab in our DFT code, with a search for lower electronic states, 2 runs (105 to 112 atoms): 235 to 628 s each on 16 vCPUs (AMD EPYC, Intel Xeon).", "optB88-vdW single point on a slab in our DFT code, with a search for lower electronic states, 2 runs (105 to 112 atoms): 74 to 77 s each on 16 vCPUs (AMD EPYC).", "RPBE single point on a slab in our DFT code, with a search for lower electronic states, 2 runs (105 to 112 atoms): 75 to 79 s each on 16 vCPUs (AMD EPYC).", "rev-vdW-DF2 force constants of an adsorbate by finite differences in our DFT code, 2 runs (112 atoms): 527 to 574 s each on 16 vCPUs (AMD EPYC, Intel Xeon)."]}